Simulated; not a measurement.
{"material": "amorphous SiO₂/largely crystalline HfO₂ with an oxide layer of 50% B and 50% Sc", "family": "dipole layers between amorphous silica and largely crystalline hafnia", "design": {"dopant": "B", "codopant": "Sc", "share": 50}, "added_cations_1e14_per_cm2": {"B": 3.63, "Sc": 3.63}, "method": "Learned potentials made this structure. NEP89 quenched the two films, and PET-MAD relaxed them, and then, with every mass set to 25 u, melted the middle of the stack at 5000 K, held it at 3200 K for 4.5 ps, cooled it to 1400 K in 9 ps and then to 100 K, and relaxed it. r²SCAN at 500 eV (PAW, Γ point, dipole correction) then relaxed it for up to 12 steps, towards 0.12 eV/Å. Atoms tagged 0 stayed where the potentials put them, and those tagged 2 moved as one body. The undoped stacks' and crystalline oxides' values were calculated beforehand in the DFT code, with the same PAW files. A threshold shift is the vacuum step of a blank, which is the same stack with a layer of HfO₂, less this stack's.", "check_against_measurements": "This method missed its check: for six elements, differences between mean shifts were 0.32 V off, where 0.25 was allowed and predicting no change gives 0.44. That supports a large change's direction, and not its size. The other quantities are unchecked. No measured shift was compared for B. Measured with Sc alone, in other stacks: −0.05 V for a whole film of its oxide, with fixed charge taken out (Adachi et al., ECS Transactions 11(4), 157, 2007).", "limits": "There is no silicon channel, gate metal or fixed charge, and the layer was put at the interface by hand. The potentials have no explicit long-range electrostatics. PET-MAD's energies favour large dipoles more than r²SCAN's do, so it probably exaggerates differences between layers. The slab's free faces can set its gap. The melt's height is fixed by an assumed volume for each oxide, which the added thickness mostly repeats.", "note": "This is one small glass. Its step scatters from glass to glass by 0.6 to 1.2 V, depending on the layer, so only the mean of many is a prediction. A state's shares are as the DFT code divides it among the atoms, and another division would give other shares.", "zero_of_the_shifts": "The blank only adds HfO₂ to HfO₂, which should shift nothing, yet its vacuum step lies 0.26 ± 0.05 V from that of the stack with no layer, for an unknown cause. So the zero of these shifts is unsure by about that much, and those from the blank were mostly more negative than the measured ones. This layer's mean shift is negative from the blank and positive from the stack with no layer, so the calculation doesn't show which way it moves a threshold.", "threshold_shift_of_all_cells_V": {"mean": -0.208, "standard_error": 0.075, "cells": 126, "mean_from_the_stack_with_no_layer": 0.061}, "r2SCAN": {"vacuum_step_hafnia_less_silica_eV": 0.304, "slab_gap_eV": 3.743, "highest_filled_state_shares": {"Si": 0.0, "O": 0.96, "Hf": 0.04, "B": 0.0, "Sc": 0.0}, "lowest_empty_state_shares": {"Si": 0.31, "O": 0.66, "Hf": 0.0, "B": 0.0, "Sc": 0.03}, "threshold_shift_V": -2.136, "largest_force_left_eV_per_angstrom": 0.063, "dopants": {"B": {"effective_coordination_number": 2.98, "oxygen_bond_angstrom": 1.367, "share_of_its_oxygens_on_Si": 0.2, "share_of_its_oxygens_on_Hf": 0.5}, "Sc": {"effective_coordination_number": 5.23, "oxygen_bond_angstrom": 2.109, "share_of_its_oxygens_on_Si": 0.65, "share_of_its_oxygens_on_Hf": 0.53}}, "Si_O_Si_bridges": 39, "oxygens_on_one_Si": 17, "O_O_bonds": 0}, "structure_from_the_learned_potentials": {"cell_angstrom": [10.5, 10.5, 29.0], "elements": "Si O O O O Si O Si O O O O O O O O Si O O O O Si Si O Si Si Si Si O O O O O O O O O Si O O O Si Si O O O Si O Si Si Si Si O O Si O O O O O O O Si Si O O Si Si O Si O O Hf O O O Hf O O Hf O Hf Hf Hf O O O Hf Hf Hf O O O O O O O O O O O Hf O Hf Hf O O O Hf Hf O Hf O Hf O O O O O Hf Hf O O O O O Hf O O O O Hf Hf O Hf O O O O O O O Hf Hf O B O O O Sc B O O O Sc O Sc O O O Sc O B B", "tags": "11111001100110100000000001110111011111111100100110011011011010110000000121211111112121121212121212212222112111111121222221222111221221112222122211111111111111111111", "positions_angstrom": [[2.502, 9.638, 11.048], [8.842, 7.814, 13.326], [6.691, 6.643, 16.493], [2.596, 8.029, 11.183], [3.961, 10.216, 10.562], [8.188, 0.898, 6.931], [1.486, 5.811, 5.282], [6.659, 1.983, 15.104], [0.171, 7.42, 11.464], [5.612, 6.841, 7.279], [10.018, 4.666, 8.542], [6.663, 4.441, 11.868], [8.213, 3.538, 9.932], [2.063, 1.444, 7.902], [8.631, 8.75, 10.67], [3.98, 1.221, 5.954], [5.26, 0.381, 6.524], [0.76, 6.857, 7.598], [5.217, 0.581, 8.125], [10.128, 4.132, 6.035], [8.543, 2.496, 7.258], [6.962, 6.324, 8.077], [1.515, 7.2, 6.192], [6.756, 0.891, 6.119], [4.861, 9.972, 9.233], [1.576, 6.742, 11.168], [9.168, 2.289, 10.475], [2.073, 9.628, 19.028], [9.312, 0.175, 5.957], [1.917, 2.796, 12.295], [8.494, 6.102, 11.173], [1.982, 5.596, 12.213], [3.102, 7.544, 6.405], [6.375, 10.373, 12.611], [3.183, 1.42, 13.922], [2.515, 9.838, 15.7], [6.38, 9.709, 9.969], [1.746, 1.362, 13.128], [1.485, 10.17, 9.954], [10.342, 1.687, 9.453], [6.596, 5.554, 9.456], [6.507, 4.402, 13.457], [1.259, 4.335, 5.996], [4.125, 8.691, 8.54], [1.619, 5.889, 9.795], [7.865, 5.227, 7.212], [2.407, 1.551, 6.272], [5.642, 1.692, 11.081], [9.084, 7.53, 11.766], [0.943, 5.465, 8.419], [9.067, 4.085, 7.291], [7.879, 9.124, 9.288], [5.964, 2.878, 13.83], [0.387, 9.993, 7.821], [6.738, 0.533, 11.205], [0.375, 1.329, 13.946], [1.448, 0.438, 5.576], [8.211, 0.978, 10.764], [3.394, 4.334, 13.874], [7.754, 7.709, 8.51], [9.691, 2.851, 11.859], [8.077, 10.421, 8.276], [7.561, 4.897, 10.602], [1.965, 4.24, 13.078], [0.643, 8.482, 5.639], [5.111, 9.277, 6.2], [0.287, 9.986, 6.198], [4.492, 8.036, 7.083], [2.027, 2.975, 5.538], [0.948, 0.635, 8.823], [1.867, 4.512, 7.499], [0.688, 4.302, 14.079], [8.515, 9.638, 22.179], [3.614, 5.963, 20.025], [4.634, 9.631, 23.665], [7.848, 4.484, 14.35], [10.221, 0.855, 19.6], [8.703, 9.657, 19.938], [0.747, 9.483, 19.993], [9.998, 7.761, 19.591], [9.461, 5.919, 15.977], [7.685, 4.97, 16.524], [0.68, 0.876, 23.276], [0.372, 4.485, 16.153], [7.4, 0.889, 21.896], [2.02, 5.912, 16.163], [8.074, 1.505, 14.489], [5.932, 0.884, 23.29], [3.416, 1.046, 15.93], [3.272, 6.122, 22.185], [2.141, 8.274, 18.176], [1.825, 9.624, 23.704], [8.851, 6.115, 20.063], [4.634, 6.126, 23.667], [6.54, 4.533, 18.338], [1.827, 6.121, 23.704], [9.103, 0.97, 17.869], [7.08, 6.138, 23.718], [1.83, 2.623, 23.703], [0.731, 2.641, 19.686], [4.684, 4.381, 21.702], [0.683, 7.874, 23.28], [4.681, 0.879, 21.704], [0.682, 4.374, 23.279], [2.306, 2.683, 18.346], [3.431, 9.921, 19.901], [4.638, 2.633, 23.659], [2.102, 2.477, 16.321], [7.476, 2.598, 18.529], [2.69, 6.252, 18.253], [8.998, 4.163, 17.927], [4.87, 0.968, 19.593], [9.809, 2.871, 15.817], [10.169, 4.516, 19.566], [9.927, 0.888, 21.692], [3.536, 2.597, 20.053], [9.932, 7.883, 21.697], [4.685, 7.874, 21.707], [9.885, 9.638, 23.65], [5.931, 4.384, 23.292], [8.518, 6.137, 22.185], [1.143, 4.42, 18.01], [7.403, 7.886, 21.899], [7.08, 2.635, 23.712], [7.077, 9.635, 23.709], [9.255, 8.114, 17.78], [4.905, 4.384, 19.556], [6.015, 2.65, 19.916], [2.154, 0.874, 21.888], [9.886, 6.132, 23.658], [8.771, 2.574, 20.055], [8.516, 2.638, 22.181], [3.27, 9.625, 22.186], [0.848, 6.282, 19.476], [7.781, 9.554, 17.989], [2.039, 10.438, 12.364], [9.929, 4.386, 21.696], [2.158, 7.873, 21.895], [7.402, 4.391, 21.901], [2.154, 4.374, 21.89], [4.492, 6.797, 17.485], [9.888, 2.634, 23.652], [5.933, 7.881, 23.294], [3.27, 2.626, 22.181], [3.994, 1.358, 17.831], [2.354, 6.798, 15.182], [5.408, 0.957, 15.217], [8.148, 9.697, 16.002], [3.482, 6.668, 14.433], [9.498, 2.957, 13.789], [1.418, 9.106, 15.412], [6.903, 2.894, 16.422], [6.189, 8.399, 17.991], [1.476, 7.817, 14.921], [4.975, 1.245, 12.927], [0.136, 9.538, 15.552], [9.161, 8.034, 15.399], [5.447, 5.497, 13.976], [1.526, 0.559, 18.366], [6.571, 0.673, 18.526], [9.559, 0.764, 15.792], [3.629, 4.256, 18.067], [5.743, 7.281, 17.337], [4.095, 5.492, 14.116]]}, "structure_after_r2SCAN": {"cell_angstrom": [10.5, 10.5, 29.0], "elements": "Si O O O O Si O Si O O O O O O O O Si O O O O Si Si O Si Si Si Si O O O O O O O O O Si O O O Si Si O O O Si O Si Si Si Si O O Si O O O O O O O Si Si O O Si Si O Si O O Hf O O O Hf O O Hf O Hf Hf Hf O O O Hf Hf Hf O O O O O O O O O O O Hf O Hf Hf O O O Hf Hf O Hf O Hf O O O O O Hf Hf O O O O O Hf O O O O Hf Hf O Hf O O O O O O O Hf Hf O B O O O Sc B O O O Sc O Sc O O O Sc O B B", "tags": "11111001100110100000000001110111011111111100100110011011011010110000000121211111112121121212121212212222112111111121222221222111221221112222122211111111111111111111", "positions_angstrom": [[2.552, 9.636, 11.034], [8.998, 7.748, 13.326], [7.37, 6.628, 16.473], [2.686, 8.023, 11.122], [3.986, 10.249, 10.538], [8.188, 0.898, 6.931], [1.486, 5.811, 5.282], [7.034, 1.922, 15.131], [0.284, 7.419, 11.447], [5.612, 6.841, 7.279], [10.018, 4.666, 8.542], [6.829, 4.497, 11.932], [8.285, 3.543, 9.973], [2.063, 1.444, 7.902], [8.693, 8.746, 10.66], [3.98, 1.221, 5.954], [5.26, 0.381, 6.524], [0.76, 6.857, 7.598], [5.217, 0.581, 8.125], [10.128, 4.132, 6.035], [8.543, 2.496, 7.258], [6.962, 6.324, 8.077], [1.515, 7.2, 6.192], [6.756, 0.891, 6.119], [4.861, 9.972, 9.233], [1.68, 6.725, 11.154], [9.242, 2.293, 10.5], [2.711, 9.493, 18.998], [9.312, 0.175, 5.957], [2.21, 2.738, 12.279], [8.617, 6.125, 11.099], [2.14, 5.567, 12.168], [3.102, 7.544, 6.405], [6.498, 10.428, 12.607], [3.43, 1.33, 13.962], [2.847, 9.684, 15.624], [6.402, 9.716, 9.965], [2.008, 1.328, 13.15], [1.504, 10.186, 9.966], [10.366, 1.707, 9.417], [6.646, 5.546, 9.468], [6.864, 4.415, 13.529], [1.259, 4.335, 5.996], [4.125, 8.691, 8.54], [1.655, 5.875, 9.775], [7.865, 5.227, 7.212], [2.407, 1.551, 6.272], [5.721, 1.732, 11.077], [9.197, 7.527, 11.759], [0.943, 5.465, 8.419], [9.067, 4.085, 7.291], [7.905, 9.12, 9.299], [6.35, 2.888, 13.898], [0.387, 9.993, 7.821], [6.798, 0.558, 11.181], [0.653, 1.325, 13.976], [1.448, 0.438, 5.576], [8.275, 0.984, 10.732], [3.81, 4.318, 13.646], [7.754, 7.709, 8.51], [9.856, 2.814, 11.857], [8.077, 10.421, 8.276], [7.653, 4.921, 10.609], [2.294, 4.208, 13.022], [0.643, 8.482, 5.639], [5.111, 9.277, 6.2], [0.287, 9.986, 6.198], [4.492, 8.036, 7.083], [2.027, 2.975, 5.538], [0.948, 0.635, 8.823], [1.867, 4.512, 7.499], [1.122, 4.212, 14.135], [9.166, 9.505, 22.17], [4.225, 5.834, 19.994], [5.285, 9.498, 23.656], [8.256, 4.475, 14.331], [10.847, 0.72, 19.579], [9.331, 9.537, 19.936], [1.376, 9.333, 19.942], [10.581, 7.647, 19.576], [9.987, 5.797, 15.974], [8.247, 4.866, 16.556], [1.331, 0.744, 23.267], [0.872, 4.333, 16.24], [8.051, 0.756, 21.887], [2.499, 5.812, 16.172], [8.423, 1.442, 14.472], [6.582, 0.751, 23.28], [3.768, 0.874, 15.975], [3.923, 5.989, 22.176], [2.854, 8.164, 18.122], [2.476, 9.491, 23.694], [9.484, 5.985, 20.052], [5.285, 5.993, 23.658], [7.202, 4.47, 18.361], [2.477, 5.989, 23.695], [9.689, 0.858, 17.861], [7.73, 6.005, 23.708], [2.48, 2.49, 23.694], [1.356, 2.499, 19.685], [5.335, 4.249, 21.692], [1.333, 7.742, 23.271], [5.331, 0.746, 21.695], [1.332, 4.242, 23.27], [2.921, 2.591, 18.369], [4.044, 9.81, 19.896], [5.288, 2.501, 23.649], [2.537, 2.37, 16.349], [8.099, 2.47, 18.534], [3.315, 6.138, 18.226], [9.658, 4.069, 17.921], [5.455, 0.862, 19.575], [10.155, 2.828, 15.815], [10.805, 4.411, 19.58], [10.578, 0.756, 21.683], [4.162, 2.48, 20.044], [10.582, 7.75, 21.687], [5.335, 7.741, 21.698], [10.535, 9.505, 23.641], [6.582, 4.251, 23.282], [9.168, 6.005, 22.176], [1.776, 4.313, 18.05], [8.053, 7.753, 21.89], [7.731, 2.502, 23.702], [7.728, 9.503, 23.7], [9.808, 8.014, 17.755], [5.539, 4.285, 19.542], [6.627, 2.545, 19.877], [2.804, 0.741, 21.879], [10.536, 6.0, 23.649], [9.4, 2.446, 20.04], [9.166, 2.506, 22.172], [3.921, 9.492, 22.177], [1.461, 6.213, 19.43], [8.335, 9.441, 18.035], [2.158, 10.397, 12.382], [10.58, 4.253, 21.686], [2.809, 7.74, 21.886], [8.053, 4.258, 21.892], [2.805, 4.241, 21.881], [5.139, 6.625, 17.42], [10.539, 2.501, 23.643], [6.584, 7.749, 23.285], [3.921, 2.493, 22.172], [4.547, 1.219, 17.798], [2.704, 6.7, 15.162], [5.731, 0.954, 15.201], [8.542, 9.62, 16.043], [3.791, 6.608, 14.35], [9.833, 2.969, 13.821], [1.735, 8.975, 15.337], [7.371, 2.798, 16.453], [6.754, 8.271, 18.064], [1.764, 7.663, 14.917], [5.207, 1.391, 13.001], [0.465, 9.443, 15.432], [9.481, 7.904, 15.441], [5.816, 5.472, 14.137], [2.147, 0.418, 18.321], [7.16, 0.567, 18.533], [9.933, 0.685, 15.742], [4.276, 4.119, 18.039], [6.364, 7.181, 17.33], [4.461, 5.462, 14.066]]}, "run_times": ["melt and quench of 2 cells with the learned potential PET-MAD, 64 runs (164 atoms): 2,344 to 6,112 s each on 4 vCPUs (AMD EPYC, Intel Xeon).", "r²SCAN relaxation, 128 runs (164 atoms): 100 to 1,274 s each on 16 vCPUs (AMD EPYC, Intel Xeon).", "HSE06 single point, 4 runs (164 atoms): 484 to 896 s each on 16 vCPUs (AMD EPYC, Intel Xeon)."]}